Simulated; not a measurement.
{"formula": "HfZr3O8", "space_group": "P1", "property": "point defect", "of": {"defect": "Zr on Hf's site"}, "method": {"name": "HSE06 supercell at one k-point, with the atoms relaxed from where r²SCAN left them after a search in PBEsol, and corrected for its size, with r²SCAN's changes of energy in a larger supercell of 192 atoms", "program": "VASP 6.6.1, with our DFT code for the band gap and the permittivities, and pydefect 0.10.1 for the correction", "known_error": "This sort of defect wasn't checked systematically, but donors' levels deeper than 0.1 eV were 0.3 eV from measured ones on average, and anion vacancies' 0.5 eV; those tests had no larger supercell and no relaxation in the hybrid."}, "notes": ["Charges from +2 to −2 were calculated, in a supercell of 96 atoms whose images lie 10.6 Å apart. There, at one mean-value k-point, away from Γ, VASP relaxed 42 defect structures with PBEsol, and then, with r²SCAN, the best at each charge that the defect held. A relaxation stops, often at its first step in the second functional, once it is predicted to gain under 4 meV more in the first or 8 meV in the second, and that gain is counted. One that runs out of steps may have up to 50 meV left. The size correction (after Kumagai and Oba) uses a static permittivity of 21 to 27 by axis.", "Where Zr has a partly filled d or f shell, its levels are less sure, since its starting structures and spins are r²SCAN's, and a hybrid too can misplace such a shell.", "An electron that might trap itself beside it wasn't sought. This Zr has no valence electron left to give once the defect's charge is 0, so at +2 the further holes are on the host's atoms, some of which may have formed a new bond. Only the nearest neighbours are listed, so longer bonds may be left out.", "The remaining notes are on the crystal's structure and ground state.", "The gap in r²SCAN is typically 20 to 30% too narrow, by our tests."], "caution": "Some of these results are doubtful; see the notes after them.", "structure": {"cell": {"a": 5.062, "b": 5.088, "c": 5.276, "alpha": 89.92, "beta": 89.98, "gamma": 89.85}, "sites": [["Hf", "1a", 0, 0, 0], ["Zr", "1a", 0.0015, 0.4996, 0.5627], ["Zr", "1a", 0.534, 0.9992, 0.501], ["Zr", "1a", 0.5339, 0.4999, 0.0624], ["O", "1a", 0.1996, 0.8585, 0.6688], ["O", "1a", 0.2, 0.3551, 0.8999], ["O", "1a", 0.3337, 0.8597, 0.1672], ["O", "1a", 0.3392, 0.361, 0.4006], ["O", "1a", 0.732, 0.7508, 0.8025], ["O", "1a", 0.7329, 0.2495, 0.7626], ["O", "1a", 0.8059, 0.7519, 0.3005], ["O", "1a", 0.807, 0.2502, 0.261]], "relaxed_in": "r²SCAN", "starting_structure": "an ordered model of a disordered alloy, made by putting other elements into a structure from the Materials Project or the Crystallography Open Database and relaxing it with the learned potential PET-OMat"}, "values": {"host_band_gap_eV": 5.56, "stable_charges": [2, 0], "transition_levels": [{"charges": "+2/0", "above_valence_band_eV": 0.68, "below_conduction_band_eV": 4.87}]}, "ground_state": {"method": "r²SCAN", "program": "our DFT code", "energy_above_hull_meV_per_atom": 18, "magnetic_order": "none"}, "notes_on_the_results": {"notes": ["VASP then relaxed the perfect cell and three of the defect's structures in HSE06, on the same lattice. The perfect cell's atoms moved by up to 0.02 Å, which gained 0.04 eV, and the defect's structures were given the same moves beforehand. The valence-band top is the perfect cell's highest level, moved by r²SCAN's step from its k-point to the true top. The gap of 5.56 eV is HSE06's by our DFT code on r²SCAN's structure, plus the 0.02 eV by which relaxing widened it at the cell's k-point. These values leave out spin–orbit coupling, which hardly changes the ground state's gap.", "With r²SCAN, VASP also relaxed the states that are stable or nearly so in a larger supercell, of 192 atoms whose images lie 14.3 Å apart, and corrected them likewise. That changed their energies by +0.03 eV at +2, +0.02 eV at +1 and 0.00 eV at 0. HSE06 wasn't run in that cell, and its energies at those charges are given the same changes.", "As the Fermi level rises through the gap, the defect's charge goes from +2 to 0. (+2/0) lies 0.68 eV above the valence-band top and 4.87 eV below the conduction-band bottom. It takes more than one electron at once (negative U), and there the charge +1 lies 0.34 eV higher. No negative state was found to be stable in the gap.", "Counting from the valence-band top, the study from r²SCAN's energies, in HSE06's gap of 5.54 eV on r²SCAN's structure, has (+2/0) at 0.53 eV.", "At a charge of 0, it has 7 O at 2.04 to 2.28 Å, where Hf had 7 O at 2.04 to 2.27 Å. At a charge of +2, it has 7 O at 2.00 to 2.29 Å, where Hf had 7 O at 2.04 to 2.27 Å, and lies 0.3 Å off the site, and one O atom has moved 0.9 Å off its site.", "The defect's own relaxation in HSE06 gained 0.05 eV at +2, 0.02 eV at +1 and 0.00 eV at 0.", "The following capture's numbers are only for information, and aren't settled, since one of its two states isn't counted as stable. At a charge of +2 the defect can capture an electron from the conduction-band bottom, which frees 4.54 eV. The atoms then move, by 5.4 amu^½ Å in mass-weighted distance, and give 3.96 eV to phonons, so the emission peaks at 0.58 eV. Of that relaxation, 0.28 eV is the correction for the cell's size, mostly for the ions' polarisation beyond it. The motion and its forces are only those within the cell. By the forces that set off that motion, the phonons' mean energy is 62 meV, and so the Huang–Rhys factor is 63. That makes the band 1.17 eV wide at half its height in the cold, and 1.28 eV at 300 K. The two states' parabolas cross 0.02 eV up, which is the classical barrier to capture without light. Any error in HSE06's gap passes into these energies. This capture is at the level (+2/+1), 1.02 eV above the valence-band top and 4.54 eV below the conduction-band bottom. That isn't among the levels above, since the state at a charge of +1 misses being stable by 0.34 eV where it comes nearest. In that state, with one unpaired electron and 68% of the atoms' spin on one O, it has 7 O at 2.09 to 2.24 Å, where Hf had 7 O at 2.04 to 2.27 Å.", "In the study in r²SCAN, the last hole at a charge of +2 is bound hardly more deeply, if at all, than one that traps itself in the perfect crystal, which gains 0.47 eV with its self-interaction avoided. So it may belong or pass to the host, and that charge may not be stable. HSE06 often makes so wide a gap too narrow, by a few tenths of an eV or, in the widest, by over 2 eV, so levels may lie further from one edge or both than is given, and one just inside the true gap may be missed."]}, "run_times": {"this_property": ["Our DFT code, r²SCAN single point (12 atoms, 72 k-points): 7 s on 4 vCPUs (AMD EPYC 9R45).", "Our DFT code, HSE06 single point with band energies (12 atoms, 36 k-points, bands at 8 k-points): 76 s on 16 vCPUs (AMD EPYC).", "Our DFT code, r²SCAN single point with band energies (12 atoms, 128 k-points, bands at 4 k-points): 14 s on 4 vCPUs (Intel Xeon 6975P-C).", "Our DFT code, r²SCAN DFPT Γ-point phonons, permittivity and Born charges with their ground state (12 atoms, 72 k-points, further k-points of its own for the field's response): 3.4 min on 4 vCPUs (Intel Xeon Platinum 8259CL).", "pydefect, finite-size charge corrections, 52 runs: 1 to 4 s each on 4 vCPUs, summing to 2.1 min.", "Its runs, timed or not, include those on the perfect crystal, and the semilocal search for the defect's structures."]}}